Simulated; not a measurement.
{"formula": "RbCuTiSe2S", "space_group": "Cmcm", "property": "Bader charges", "method": {"name": "r²SCAN, with Bader's analysis of the density", "program": "our DFT code", "known_error": "In our tests on over 100 crystals, our DFT code's and VASP's mean charges of an element differed by 0.01 e in the median, and by about 0.3 e at most, in perchlorates, where our DFT code's match a calculation with all the electrons."}, "notes": ["A Bader charge is not an oxidation state: in a salt it's usually smaller, and in an alloy it also counts how the atoms share the space.", "Our own script averages the atoms' charges, and gives any maximum of the density on a bond between two like atoms of a non-metal or metalloid to those atoms.", "Electrons between the atoms, as in an electride, count as an atom's unless the density has a maximum there.", "The remaining notes are on the crystal's structure and ground state.", "r²SCAN puts Cu's and Ag's filled d levels too high, so such a compound's gap is typically 0.6 to 1.1 eV too narrow, and can close."], "structure": {"cell": {"a": 3.721, "b": 15.138, "c": 9.705}, "sites": [["Rb", "4c", 0, 0.2603, 0.25], ["Cu", "4c", 0, 0.5328, 0.25], ["Ti", "4a", 0, 0, 0], ["Se", "8f", 0, 0.3836, 0.5442], ["S", "4c", 0, 0.9467, 0.25]], "relaxed_in": "r²SCAN", "starting_structure": "a calculated one from the Open Quantum Materials Database"}, "values": {"mean_charges_e": {"Rb": 0.82, "Cu": 0.44, "Ti": 1.77, "Se": -0.98, "S": -1.06}, "mean_basin_volumes_Å3": {"Rb": 26.2, "Cu": 12.6, "Ti": 9.8, "Se": 31.9, "S": 24.2}}, "ground_state": {"method": "r²SCAN", "program": "our DFT code", "energy_above_hull_meV_per_atom": 36, "magnetic_order": "none"}, "run_times": {"this_property": ["Our DFT code, r²SCAN single point with Bader charges (12 atoms, 432 k-points): 24 s on 16 vCPUs (Intel Xeon)."]}}